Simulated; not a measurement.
{"formula": "Ba2SrAl2As4", "space_group": "C2/m", "property": "large polarons", "method": {"name": "r²SCAN+rVV10, by Fröhlich's model and Feynman's solution of it, from the band masses, the Born charges and the vibrations at Γ, with the response to a field in r²SCAN", "program": "dft", "known_error": "In our tests on six simple semiconductors and halides, the electrons' coupling lay within 20% of the value that follows from measurements in five (listed by Devreese, arXiv:cond-mat/0004497) and was half of it in CuCl (whose measured phonon we took from memory), and holes, edges of d or f bands and compounds of Pb, Bi or Po weren't tested."}, "notes": ["Spin–orbit coupling is left out. Where an edge is made of the levels of As, other than s levels, it can change that carrier's mass severalfold, and the other values change with the mass.", "Masses are in electron masses, at the polar phonons' energy from each band edge, and α is the Fröhlich coupling. The model leaves out short-range forces, which can trap a carrier whatever its α.", "Here k is in the reciprocal vectors of the cell that is given."], "caution": "Some of these results are doubtful; see the notes after them.", "values": {"electron_frohlich_coupling": 0.848, "electron_polaron_binding_meV": 19, "electron_polaron_mass_m_e": 0.37, "hole_frohlich_coupling": 1.09, "hole_polaron_binding_meV": 25, "hole_polaron_mass_m_e": 0.74, "mean_longitudinal_polar_phonon_meV": 22}, "structure": {"cell": {"a": 16.29, "b": 4.175, "c": 7.9, "beta": 110.69}, "sites": [["Ba", "4i", 0.124, 0, 0.5448], ["Sr", "2a", 0, 0, 0], ["Al", "4i", 0.3281, 0, 0.0263], ["As", "4i", 0.2123, 0, 0.1781], ["As", "4i", 0.4707, 0, 0.2592]], "relaxed_in": "r²SCAN+rVV10", "starting_structure": "a calculated one from the Alexandria database"}, "ground_state": {"method": "r²SCAN+rVV10", "program": "dft", "energy_above_hull_meV_per_atom": 25, "magnetic_order": "none"}, "notes_on_the_results": {"notes": ["ε∞ is 8.79 and ε₀ is 16.7, and 1/ε∞ − 1/ε₀, as a mean over directions, is 0.0538. The longitudinal polar modes that screen most lie between 12 and 39 meV. One mean stands for them only roughly.", "Electrons, at the zone-boundary point k = (1, 0, 0): the conductivity mass is 0.31, and α uses ⟨√m⟩² = 0.38. Summed over the polar modes, α is 0.85, and with a mean phonon of 22 meV the length √(ħ/2mω) is 21.1 Å. The polaron is bound by 19.0 meV, and its mass is 0.37. With the band's anisotropy, the coupling is taken to add to the polaron's mass as α = 1.07 would in a round band. By direction and band, the masses run from about 0.14 to 1.2 or more, so one mass stands for them only roughly.", "Holes, at a point near k = (1, 0.12, 0): the conductivity mass is 0.60, and α uses ⟨√m⟩² = 0.64. Summed over the polar modes, α is 1.09, and with a mean phonon of 22 meV the length √(ħ/2mω) is 16.3 Å. The polaron is bound by 24.8 meV, and its mass is 0.74. By direction and band, the masses run from about 0.36 to 1.1 or more, so one mass stands for them only roughly. Another valley at the zone-boundary point k = (1, 0, −0.5), 0.07 eV further from the gap, is left out.", "With so narrow a calculated gap, ε∞ and a light band's mass can be far off, and the polarons' values with them.", "The remaining notes are on the crystal's structure and ground state.", "At its size, the gap in r²SCAN+rVV10 is typically 20 to 40% too narrow, by our tests, and can be under half the real one."]}, "run_times": {"this_property": ["r²SCAN+rVV10 finite-difference Γ-point phonons with their ground state (9 atoms, 160 k-points): 3.2 min on 16 vCPUs (Intel Xeon).", "r²SCAN DFPT permittivity and Born charges with their ground state (9 atoms, 160 k-points, further k-points of its own for the field's response): 60 s on 16 vCPUs (AMD EPYC).", "r²SCAN+rVV10 single point with band energies, 2 runs (9 atoms, 96 k-points): 12 s (bands at 105 k-points) and 21 s (bands at 393 k-points) on 16 vCPUs (Intel Xeon).", "r²SCAN+rVV10 single point with band energies, 4 runs (9 atoms, 96 k-points): from 16 s (bands at 1 k-point) to 20 s (bands at 16 k-points) on 4 vCPUs (Intel Xeon), summing to 72 s.", "Together these used 80 vCPU-minutes."]}}